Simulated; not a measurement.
{"formula": "Ti3V2Ga3", "space_group": "Immm", "property": "relaxed structure and formation energy", "method": {"name": "r²SCAN", "program": "dft", "known_error": "On magnetic metals in our tests, it missed measured formation enthalpies by 0.08 eV per atom and volumes by 2% on average. Its competing phases and elements may have used any of our builds. Put on one zero, their energies agreed within 0.13 meV per atom in nine of ten, but about one magnetic run in fifty ended in another state."}, "notes": ["A learned potential took the relaxation's first steps, and DFT finished it. No distortion of lower symmetry was looked for, except any that an order of spins or orbitals brings, so the crystal may be unstable against one.", "The hull is built from a list of measured and predicted phases of these elements, in the same method. Most of those were relaxed by a learned potential and then loosely by DFT, which in a few left the potential's cell as it was.", "In our tests the cohesive energies of 22 transition metals missed by 0.4 eV per atom on average, and a compound carries its elements' errors in proportion.", "The states at the Fermi level are averaged over about 0.1 eV.", "A label such as Ti1 counts that element's sites, in the structure's order.", "The formation energy is relative to ω-Ti (lower in r²SCAN than its usual form), bcc V and α-Ga.", "r²SCAN can give a metal moments that are too large, or that the real one lacks, and can choose the wrong order."], "structure": {"cell": {"a": 3.241, "b": 4.274, "c": 17.581}, "sites": [["Ti", "2a", 0, 0, 0], ["Ti", "4j", 0.5, 0, 0.3765], ["V", "4i", 0, 0, 0.257], ["Ga", "2c", 0.5, 0.5, 0], ["Ga", "4j", 0.5, 0, 0.1405]], "relaxed_in": "r²SCAN", "before_relaxation": {"source": "a calculated one from the Alexandria database", "space_group": "Immm", "cell": {"a": 3.342, "b": 4.203, "c": 17.367}, "sites": [["Ti", "2a", 0, 0, 0], ["Ti", "4j", 0.5, 0, 0.376], ["V", "4i", 0, 0, 0.2559], ["Ga", "2c", 0.5, 0.5, 0], ["Ga", "4j", 0.5, 0, 0.1388]]}}, "values": {"formation_energy_eV_per_atom": -0.388, "energy_above_hull_meV_per_atom": 62, "cohesive_energy_eV_per_atom": 4.38, "band_gap_eV": 0.0, "states_at_fermi_level_per_eV_per_atom": 0.51, "unenhanced_sommerfeld_coefficient_mJ_per_K2_per_mol_of_atoms": 1.2, "density_g_per_cm3": 6.2, "volume_Å3_per_atom": 15.22, "magnetic_order": "antiferromagnetic", "kind_of_order_is_decided_in_this_method": true, "net_moment_μB_per_formula_unit": 0.0, "dimensions_of_bonding": 3, "is_polar": false, "nearest_neighbours_Å": {"V–Ga": 2.61, "Ti–V": 2.65, "Ti–Ga": 2.68}, "neighbours": {"Ti1": "8 Ga (4 at 2.68 and 4 at 2.95 Å) and 6 Ti (4 at 3.05 and 2 at 3.24 Å)", "Ti2": "4 V (2 at 2.65 and 2 at 3.17 Å), 6 Ga (4 at 2.70 and 2 at 2.71 Å) and 4 Ti (2 at 3.05 and 2 at 3.24 Å)", "V": "4 Ga (2 at 2.61 and 2 at 2.80 Å), 4 Ti (2 at 2.65 and 2 at 3.17 Å) and 6 V (4 at 2.69 and 2 at 3.24 Å)", "Ga1": "8 Ti (4 at 2.68 and 4 at 2.71 Å) [cube]", "Ga2": "4 V (2 at 2.61 and 2 at 2.80 Å) and 6 Ti (4 at 2.70 and 2 at 2.95 Å)"}, "shortest_distances_of_other_pairs_Å": {"Ga–Ga": 3.24}, "lowest_mixture_of_other_formulas": [{"formula": "Ti4VGa3", "space_group": "I4/mcm", "share_of_atoms": 0.5, "formation_energy_eV_per_atom": -0.49, "structure_is_by_analogy": true}, {"formula": "TiGa", "space_group": "P4/mmm", "share_of_atoms": 0.25, "formation_energy_eV_per_atom": -0.527, "structure_is_from": "the Materials Project"}, {"formula": "V3Ga", "space_group": "Fm-3m", "share_of_atoms": 0.25, "formation_energy_eV_per_atom": -0.278, "structure_is_from": "our own calculations"}], "energy_above_that_mixture_meV_per_atom": 59}, "notes_on_the_results": {"notes": ["The crystal lies 62 meV per atom above another structure of this formula, one built by analogy with a form of Ti₃V₂Si₃, in space group P6_3/mcm. That structure has a formation energy of −0.450 eV per atom and 15.5 Å³ per atom, and is listed with 16 atoms in its primitive cell. On its own mesh of k-points, that structure's gap is zero in r²SCAN."]}, "run_times": {"relaxation_and_ground_state": ["The learned potential PET-OMat, first guess at the structure, which DFT may not use (8 atoms): 9 s on 4 vCPUs (AMD EPYC).", "r²SCAN single point, 11 runs (8 atoms): from 12 s (400 k-points, light settings) to 54 s (400 k-points, spin-polarised, light settings) on 4 vCPUs (AMD EPYC), summing to 3.9 min.", "r²SCAN single point, 13 runs (spin-polarised): from 10 s (16 atoms, 200 k-points, light settings) to 53 s (16 atoms, 240 k-points, light settings) on 16 vCPUs (AMD EPYC), summing to 4.9 min.", "r²SCAN relaxation, 4 runs (spin-polarised): from 19 s (8 atoms, 400 k-points, 8 steps) to 52 s (16 atoms, 216 k-points, 6 steps) on 16 vCPUs (AMD EPYC), summing to 2.1 min.", "r²SCAN single point, 2 runs (16 atoms, spin-polarised, light settings): 40 s (240 k-points) and 78 s (200 k-points) on 16 vCPUs (AMD EPYC).", "r²SCAN single point with band energies (16 atoms, 360 k-points, bands at 200 k-points, spin-polarised): 43 s on 16 vCPUs (AMD EPYC).", "Together these used 2.8 vCPU-hours."]}}